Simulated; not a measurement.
{"formula": "La5PtCu2", "space_group": "I4/mcm", "property": "relaxed structure and formation energy", "method": {"name": "r²SCAN", "program": "dft", "known_error": "On alloys and other crystals with few anions or none in our tests, it missed measured formation enthalpies by 0.05 eV per atom and volumes by 1.5% on average. Its competing phases and elements may have used any of our builds. Put on one zero, their energies agreed within 0.13 meV per atom in nine of ten, but about one magnetic run in fifty ended in another state."}, "notes": ["A learned potential took the relaxation's first steps, and DFT finished it. No distortion of lower symmetry was looked for, except any that an order of spins or orbitals brings, so the crystal may be unstable against one.", "The values with spin–orbit coupling rest on a further run, with no atom moved and the spins started along c. All the others leave it out.", "The hull is built from a list of measured and predicted phases of these elements, in the same method. Most of those were relaxed by a learned potential and then loosely by DFT, which in a few left the potential's cell as it was.", "In our tests the cohesive energies of 22 transition metals missed by 0.4 eV per atom on average, and a compound carries its elements' errors in proportion.", "The states at the Fermi level are averaged over about 0.1 eV.", "A label such as La1 counts that element's sites, in the structure's order.", "The formation energy is relative to double hcp La, fcc Pt and fcc Cu.", "Our list of phases has no other structure of this formula, so none was compared."], "caution": "Some of these results are doubtful; see the notes after them.", "structure": {"cell": {"a": 7.363, "c": 16.246}, "sites": [["La", "4c", 0, 0, 0], ["La", "16l", 0.1733, 0.6733, 0.1506], ["Pt", "4a", 0, 0, 0.25], ["Cu", "8h", 0.3841, 0.8841, 0]], "relaxed_in": "r²SCAN", "before_relaxation": {"source": "a calculated one from the Alexandria database", "space_group": "I4/mcm", "cell": {"a": 7.374, "c": 16.207}, "sites": [["La", "4c", 0, 0, 0], ["La", "16l", 0.1712, 0.6712, 0.1517], ["Pt", "4a", 0, 0, 0.25], ["Cu", "8h", 0.3825, 0.8825, 0]]}}, "values": {"formation_energy_eV_per_atom": -0.375, "energy_above_hull_meV_per_atom": 59, "cohesive_energy_eV_per_atom": 4.52, "band_gap_eV": 0.0, "states_at_fermi_level_per_eV_per_atom": 0.79, "unenhanced_sommerfeld_coefficient_mJ_per_K2_per_mol_of_atoms": 1.87, "density_g_per_cm3": 7.67, "volume_Å3_per_atom": 27.53, "magnetic_order": "ferromagnetic", "kind_of_order_is_decided_in_this_method": false, "net_moment_μB_per_formula_unit": 1.89, "formation_energy_with_spin_orbit_eV_per_atom": -0.372, "band_gap_with_spin_orbit_eV": 0.0, "states_at_fermi_level_with_spin_orbit_per_eV_per_atom": 0.82, "dimensions_of_bonding": 3, "is_polar": false, "nearest_neighbours_Å": {"Cu–Cu": 2.41, "La–Cu": 2.95, "La–Pt": 3.17}, "neighbours": {"La1": "4 Cu at 2.95 Å and 8 La at 3.66 Å", "La2": "2 Pt at 3.17 Å, 3 Cu (2 at 3.27 and 1 at 3.29 Å) and 8 La at 3.60 to 3.85 Å", "Pt": "8 La at 3.17 Å [square antiprism]", "Cu": "1 Cu at 2.41 Å and 8 La (2 at 2.95, 4 at 3.27 and 2 at 3.29 Å)"}, "lowest_mixture_of_other_formulas": [{"formula": "La7Pt3", "space_group": "P6_3mc", "share_of_atoms": 0.417, "formation_energy_eV_per_atom": -0.844, "structure_is_from": "the Materials Project"}, {"formula": "LaCu", "space_group": "Pnma", "share_of_atoms": 0.333, "formation_energy_eV_per_atom": -0.162, "structure_is_from": "the Materials Project"}, {"formula": "La2Cu", "space_group": "Pnma", "share_of_atoms": 0.25, "formation_energy_eV_per_atom": -0.115, "structure_is_by_analogy": true}], "energy_above_that_mixture_meV_per_atom": 59}, "notes_on_the_results": {"notes": ["The magnetic order is undecided, since a rougher run with opposed spins, which are slight within the atomic spheres, ended near or below parallel spins and wasn't followed up. DFT often gives a metal weak moments that the real one lacks, so this one's may not be real."]}, "run_times": {"relaxation_and_ground_state": ["The learned potential PET-MAD, first guess at the structure, which DFT may not use (16 atoms): 14 s on 4 vCPUs (Intel Xeon).", "r²SCAN single point, 6 runs (16 atoms): from 15 s (75 k-points, light settings) to 1.8 min (75 k-points, spin-polarised, light settings) on 4 vCPUs (AMD EPYC), summing to 4.4 min.", "r²SCAN single point, 27 runs (spin-polarised): from 11 s (16 atoms, 128 k-points, light settings) to 3.3 min (16 atoms, 75 k-points, light settings) on 16 vCPUs, summing to 28 min.", "r²SCAN relaxation, 3 runs (16 atoms, 5×5×5 k-mesh): from 13 s (spin-polarised, 2 steps) to 53 s (spin-polarised, 6 steps) on 16 vCPUs, summing to 88 s.", "r²SCAN single point with band energies (16 atoms, 200 k-points, bands at 60 k-points, spin-polarised): 73 s on 16 vCPUs (Intel Xeon).", "r²SCAN single point with density of states (16 atoms, 75 k-points, 600-point k-mesh for the density of states, spin-polarised): 50 s on 16 vCPUs (Intel Xeon).", "r²SCAN+SOC single point with density of states (16 atoms, 75 k-points, 600-point k-mesh for the density of states): 1.9 min on 16 vCPUs (AMD EPYC).", "Together these used 9.2 vCPU-hours."]}}